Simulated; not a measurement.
{"formula": "Y3NiIn3Ga2", "space_group": "P-62m", "property": "optical response and colour of a metal", "method": {"name": "r²SCAN", "program": "dft", "known_error": "In our tests on 21 metals, its reflectance near 633 nm missed the measured one by 4 percentage points in the median, but by 19 to 28 in copper, TiN and AuAl₂, and in an earlier test by 38 in VN."}, "notes": ["The spectrum is that of independent particles, without local fields or spin–orbit coupling. The free electrons' damping isn't calculated, but taken as 0.1 eV. The transitions between bands are smeared by 0.1 eV, and their lifetimes, which would smooth peaks and dips, are left out.", "A reflectance is a flat surface's at normal incidence, and the colour is that of its mirror reflection in daylight. They and ε are means over polarisations. The film is free-standing and has that mean ε, and the sunlight is AM1.5G. The sphere is far smaller than the wavelength, and a value for a range is a mean over photon energy. The dip is the lowest clear local minimum from 390 to 750 nm, and its place is only rough.", "The lowest plasmon is taken as the first energy at which ε₁ rises through zero with an ε₂ under 2, or under 5 if that zero is sharp. The strongest peak of energy loss can lie far higher. Over 8 eV ε₁ often grazes zero, so the plasmon can be many eV wide, and another zero could have counted. Its energy hasn't been tested against measurement."], "values": {"unscreened_plasma_energy_of_free_electrons_eV": 2.44, "polarisation_of_plasmon_and_onset": "none, as they are those of the mean ε", "lowest_plasmon_eV": 13.31, "interband_onset_eV": null, "reflectance_percent": {"450 nm": 47, "550 nm": 47, "633 nm": 58, "650 nm": 57}, "permittivity_at_633_nm": {"ε1": -0.4, "ε2": 25}, "dip_in_reflectance": {"wavelength_nm": 540, "reflectance_percent": 46}, "interband_ε2": {"0.5 eV": 33, "0.75 eV": 29, "1 eV": 24, "1.25 eV": 25, "1.5 eV": 30, "2 eV": 23, "3 eV": 22, "5 eV": 8.1}, "plasmonic_quality_−ε1/ε2_at_633_nm": 0.02, "colour_CIELAB": {"L*": 76, "a*": 6, "b*": 1, "C*": 6}, "sunlight_absorbed_by_an_opaque_piece_percent": 46, "daylight_through_a_10_nm_film_percent": 24, "width_of_hyperbolic_range_eV": 0.0, "absorption_of_a_small_sphere_in_water_um2_per_um3": {"400 to 700 nm": 12, "700 to 1350 nm": 4.1}, "mean_interband_ε2_from_800_to_2500_nm": 27}, "structure": {"cell": {"a": 7.196, "c": 4.316}, "sites": [["Y", "3f", 0.4057, 0, 0], ["Ni", "1a", 0, 0, 0], ["In", "3g", 0.7567, 0, 0.5], ["Ga", "2d", "1/3", "2/3", 0.5]], "relaxed_in": "r²SCAN", "starting_structure": "a guess, made by putting other elements into another crystal's structure, and relaxing or resizing it with learned potentials"}, "ground_state": {"method": "r²SCAN", "program": "dft", "energy_above_hull_meV_per_atom": 0, "magnetic_order": "none"}, "notes_on_the_results": {"notes": ["The mean ε₁ first rises through zero at 0.46 eV, but with an ε₂ of 40 that is too damped to count as a plasmon. The lowest zero that is sharp, or has little loss, is the plasmon at 13.31 eV.", "Up to 8 eV, the mean ε₂ of the transitions between bands has a local peak of 32 at 1.6 eV. It is already over 1 at 0.3 eV, the lowest energy that is looked at, so no onset is given. A clear window, in which it stays under 1 just above the plasmon, is looked for only where the plasmon lies under 5 eV.", "At 633 nm, by axis, ε is 0.74 + 29i across c and −2.7 + 17i along c. Depending on the polarisation, it reflects 59% across c and 55% along c, a contrast of 5 points by the unrounded values.", "Between 0.5 and 5 eV, a small sphere of it in water absorbs with its most prominent peak at 2.16 eV, where its cross-section for each volume is 13 μm² per μm³ and ε is 0.70 + 10i for the polarisation that absorbs most. By 5 eV that cross-section has risen further, to 66. The sphere's plasmon needs ε₁ near −3.5 and a small ε₂.", "From 3.22 eV to 3.91 eV, ε₁ is negative for one polarisation and positive for another, and that is the widest of several such stretches. But to count as hyperbolic it has to be larger in size than ε₂ in both, and no such range is 0.05 eV wide. Within that stretch it comes nearest at 3.40 eV, where ε is −5.6 + 17i across c and 3.2 + 12i along c."]}, "run_times": {"this_property": ["r²SCAN single point with independent-particle optics (9 atoms, 360 k-points, 136 bands, k·p interpolation between the k-points): 1.8 min on 4 vCPUs (AMD EPYC)."]}}